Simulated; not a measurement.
{"formula": "K2LiInAs2", "space_group": "Cmce", "property": "point defect", "of": {"defect": "Li vacancy"}, "method": {"name": "DD-RSH-CAM supercell at one k-point, with the atoms held where r²SCAN+rVV10 left them after a search in PBEsol, and corrected for its size", "program": "VASP 6.6.1, with our DFT code for the band gap and the permittivities, and pydefect 0.10.1 for the correction"}, "notes": ["Charges from +1 to −1 were calculated, in a supercell of 48 atoms whose images lie 11.9 Å apart. There, at one mean-value k-point, away from Γ, VASP relaxed six defect structures with PBEsol, and then, with r²SCAN+rVV10, the best at each charge that the defect held. A relaxation stops, often at its first step in the second functional, once it is predicted to gain under 4 meV more in the first or 8 meV in the second, and that gain is counted. One that runs out of steps may have up to 50 meV left. The size correction (after Kumagai and Oba) uses a static permittivity of 9.0 to 14.0 by axis.", "A shallow level's depth isn't the hybrid's own, since the model takes its mass and permittivity from the study in r²SCAN.", "The remaining notes are on the crystal's structure and ground state.", "The gap in r²SCAN+rVV10 is typically 20 to 30% too narrow, by our tests."], "caution": "Some of these results are doubtful; see the notes after them.", "structure": {"cell": {"a": 12.818, "b": 15.461, "c": 6.367}, "sites": [["K", "8e", 0.25, 0.1766, 0.25], ["K", "8f", 0, 0.1741, 0.7263], ["Li", "8d", 0.3805, 0, 0], ["In", "8d", 0.1319, 0, 0], ["As", "8e", 0.25, 0.3987, 0.25], ["As", "8f", 0, 0.0984, 0.2312]], "relaxed_in": "r²SCAN+rVV10", "starting_structure": "a measured one from the Crystallography Open Database"}, "values": {"host_band_gap_eV": 1.72, "stable_charges": [0, -1], "transition_levels": [{"charges": "0/-1", "above_valence_band_eV": 0.07, "below_conduction_band_eV": 1.66, "kind": "shallow acceptor"}]}, "ground_state": {"method": "r²SCAN+rVV10", "program": "our DFT code", "energy_above_hull_meV_per_atom": 0, "magnetic_order": "none"}, "notes_on_the_results": {"notes": ["VASP then ran DD-RSH-CAM on two of the defect's structures and on the perfect cell, with the atoms held. Those are the states that were stable in r²SCAN or might become so, and the hybrid hasn't tested any other charge. The valence-band top is the perfect cell's highest level, moved by r²SCAN's step from its k-point to the true top, and the gap of 1.7 eV is DD-RSH-CAM's by our DFT code. DD-RSH-CAM's share of exact exchange falls from 100% at short range to 14% at long range, which is the inverse of the crystal's electronic permittivity, and is half way between at 0.4 Å.", "As the Fermi level rises through the gap, the defect's charge goes from 0 to −1. (0/−1) is shallow: no deeper state of its hole was found, and a hydrogen-like model with a calculated band mass of 0.65 free-electron masses binds it by roughly 0.066 eV. No positive state was found to be stable in the gap.", "Counting from the valence-band top, the study from r²SCAN+rVV10's energies, in HSE06's gap of 1.4 eV, has (0/−1) shallow, about 0.066 eV from the valence-band top by a hydrogen-like model.", "At a charge of −1, its 4 nearest As (at first 2.75 to 2.79 Å away) move about 0.1 Å outwards, its nearest Li (at first 3.06 Å away) moves about 0.1 Å inwards, and its 3 nearest In (at first 3.19 Å away) move about 0.05 Å inwards.", "In DD-RSH-CAM some of the charge is in a band at a charge of 0, so that state is left out.", "These further numbers aren't settled. A state at a charge of 0 isn't counted, since some of the charge is in a band. If it is counted, then by DD-RSH-CAM's own states, at 0 and −1, (0/−1) lies 0.21 eV above the valence-band top. The energy of so spread a hole depends on the cell. At its one k-point, the perfect crystal's highest filled level lies 0.39 eV below the valence-band top, and the hole gains up to 0.25 eV by exchange with itself."], "on_the_method": {"known_error": "This sort of defect wasn't checked systematically, but donors' levels deeper than 0.1 eV were 0.4 eV from measured ones on average, and anion vacancies' 0.2 eV."}}, "run_times": {"this_property": ["Our DFT code, r²SCAN DFPT permittivity and Born charges with their ground state (24 atoms, 45 k-points, further k-points of its own for the field's response): 64 s on 16 vCPUs (AMD EPYC).", "Our DFT code, RPA@r²SCAN dielectric matrix at one q-point with its ground state (24 atoms, 2 k-points, 2,632 empty bands, 100 eV screening cutoff): 3.3 min on 16 vCPUs (Intel Xeon).", "Our DFT code, DD-RSH-CAM single point (24 atoms, 45 k-points): 5.2 min on 32 vCPUs (AMD EPYC).", "Our DFT code, DD-RSH-CAM's screened stand-in single point with band energies (24 atoms, 45 k-points, bands at 1 k-point): 3.6 min on 32 vCPUs (AMD EPYC).", "Our DFT code, r²SCAN single point (24 atoms, 16 k-points): 22 s on 4 vCPUs (AMD EPYC).", "Our DFT code, r²SCAN single point (24 atoms, 72 k-points): 12 s on 16 vCPUs (AMD EPYC).", "Our DFT code, r²SCAN single point with band energies (24 atoms, 16 k-points, bands at 31 k-points): 12 s on 16 vCPUs (AMD EPYC).", "Our DFT code, r²SCAN single point with band energies, 3 runs (24 atoms, 16 k-points): from 27 s (bands at 9 k-points) to 31 s (bands at 5 k-points) on 4 vCPUs (AMD EPYC), summing to 86 s.", "Our DFT code, HSE06 single point with band energies (24 atoms, 45 k-points, bands at 1 k-point): 5.1 min on 32 vCPUs (AMD EPYC).", "Our DFT code, r²SCAN single point with band energies (24 atoms, 45 k-points, bands at 4 k-points): 12 s on 16 vCPUs (AMD EPYC).", "Our DFT code, r²SCAN DFPT Γ-point phonons, permittivity and Born charges with their ground state (24 atoms, 45 k-points, further k-points of its own for the field's response): 2.9 min on 16 vCPUs (AMD EPYC).", "pydefect, finite-size charge corrections, 6 runs: 2 to 3 s each on 4 vCPUs, summing to 13 s.", "Its runs, timed or not, include those on the perfect crystal, and the semilocal search for the defect's structures."]}}